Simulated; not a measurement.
{"formula": "Ag5(PO4)Te", "space_group": "P4/nmm", "property": "effective masses", "method": {"name": "r²SCAN without spin–orbit coupling or phonons, as the bare bands' conductivity masses, averaged over each edge's carriers at 300 K", "program": "The DFT code and BoltzTraP2 26.3.1"}, "notes": ["A carrier's mass is the harmonic mean over directions.", "The distance to the next band is the least at one k-point, among the states within 0.1 eV of the edge.", "The remaining notes are on the crystal's structure and ground state.", "r²SCAN puts Cu's and Ag's filled d levels too high, so such a compound's gap is typically 0.8 to 1.5 eV too narrow, and can close."], "caution": "Some of these results are doubtful; see the notes after them.", "structure": {"origin_choice": 2, "cell": {"a": 6.986, "c": 7.387}, "sites": [["Ag", "2c", 0.25, 0.25, 0.0347], ["Ag", "8j", 0.0283, 0.0283, 0.2982], ["P", "2a", 0.75, 0.25, 0], ["O", "8i", 0.25, 0.5673, 0.8807], ["Te", "2c", 0.25, 0.25, 0.5112]], "relaxed_in": "r²SCAN", "starting_structure": "a calculated one from the Materials Project"}, "values": {"electron_mass_mₑ": 0.31, "electron_masses_by_direction_mₑ": {"in the ab plane": 0.35, "along c": 0.26}, "electron_density_of_states_mass_mₑ": 0.3, "effective_density_of_conduction_states_at_300_K_per_cm3": 4e+18, "conduction_bottom_at": "Γ", "distance_to_the_next_conduction_band_eV": 1.35, "hole_mass_mₑ": 0.52, "hole_masses_by_direction_mₑ": {"in the ab plane": 0.39, "along c": 1.6}, "hole_density_of_states_mass_mₑ": 1.5, "effective_density_of_valence_states_at_300_K_per_cm3": 4.8e+19, "valence_top_at": "M", "distance_to_the_next_valence_band_eV": 0.0}, "ground_state": {"method": "r²SCAN", "program": "dft", "energy_above_hull_meV_per_atom": 0, "magnetic_order": "none"}, "notes_on_the_results": {"notes": ["Two bands meet at the valence top.", "The gap of these bands, 0.73 eV, is well under HSE06's with spin–orbit coupling, 1.37, so a light band's mass is probably too light."], "on_the_method": {"known_error": "These bands' gap is far from HSE06's, which our tests don't cover, and a light band's mass can then be off by a factor of two or more."}}, "run_times": {"this_property": ["r²SCAN single point with band energies, 6 runs (22 atoms, 108 k-points): from 12 s (bands at 24 k-points) to 35 s (bands at 320 k-points) on 16 vCPUs, summing to 2.9 min.", "r²SCAN single point with band energies (22 atoms, 108 k-points, bands at 1 k-point): 22 s on 4 vCPUs (AMD EPYC).", "BoltzTraP2, band interpolation and Boltzmann transport (22 atoms, 3 bands, 610 irreducible k-points): 10 s on 4 vCPUs (AMD EPYC).", "Together these used 48 vCPU-minutes."]}}